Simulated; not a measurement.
{"formula": "Al8Ge", "space_group": "I4/mmm", "property": "surface energy and work function", "of": {"face": "(1 1 0)", "termination": "half a plane of Al2Ge, with 3 Al at 2.02 Å beneath it as cut"}, "method": {"name": "r²SCAN on a slab", "program": "dft", "known_error": "In our r²SCAN tests, work functions were 0.2 eV too low on average and up to 0.7 (37 faces of 16 crystals), and five elements' mean surface energies within 21% of measurement; compounds' are untested."}, "notes": ["The surface stress is rough: in our test on one face of a metal, it went from 0.8 to 1.9 N/m with the mesh and the thickness.", "The cut leaves half of one plane on each side, and a face that ends in a whole plane can have very different values.", "The cut breaks 33.1 Al–Al (2.81 to 2.86 Å) and 24.8 Al–Ge (2.84 to 2.85 Å) bonds per nm², for the two new faces together.", "The slab is bare and stoichiometric. A learned potential (PET-OMat) chose its cut and starting positions, from which r²SCAN relaxed it. A reconstruction may have been missed, and no other thickness was tried."], "structure": {"cell": {"a": 8.491, "c": 4.024}, "sites": [["Al", "8h", 0.3313, 0.3313, 0], ["Al", "8i", 0.335, 0, 0], ["Ge", "2a", 0, 0, 0]], "relaxed_in": "r²SCAN", "starting_structure": "a calculated one from the Alexandria database", "slab": {"atoms": 54, "thickness_A": 18.0, "surface_cell": {"a": 4.02, "b": 12.01, "gamma": 90.0}}}, "values": {"surface_energy_J_per_m2": 0.94, "work_function_eV": 4.4, "tensile_surface_stress_averaged_over_directions_N_per_m": 1.6, "outer_atoms_move_out_from_slab_middle_A": {"Al": -0.06, "Ge": -0.17}}, "ground_state": {"method": "r²SCAN", "program": "dft", "energy_above_hull_meV_per_atom": 68, "magnetic_order": "none"}, "notes_on_the_results": {"notes": ["Another cut of this face gives 0.91 J/m², as the mean of its two sides."]}, "run_times": {"this_property": ["The learned potential PET-OMat, first guess at the structure, which DFT may not use (9 atoms): 9 s on 4 vCPUs (Intel Xeon).", "The learned potential PET-OMat, screening and relaxations of candidate slabs, 3 runs (at most 112 atoms): from 68 s (1 face) to 5.4 min (13 faces) on 16 vCPUs (AMD EPYC), summing to 8.2 min.", "r²SCAN relaxation in a fixed cell, 4 runs (cell with vacuum): from 19 s (45 atoms, 25 k-points, 4 steps) to 45 s (54 atoms, 20 k-points, 5 steps) on 16 vCPUs (AMD EPYC), summing to 2.3 min.", "r²SCAN relaxation in a fixed cell, 2 runs (27 atoms, cell with vacuum, 4 steps): 37 s (45 k-points) and 2.4 min (81 k-points) on 4 vCPUs.", "r²SCAN single point, 6 runs: from 32 s (9 atoms, 1,372 k-points) to 2.2 min (45 atoms, 49 k-points, cell with vacuum) on 4 vCPUs, summing to 8.4 min.", "r²SCAN single point, 6 runs: from 23 s (18 atoms, 770 k-points) to 64 s (54 atoms, 56 k-points, cell with vacuum) on 16 vCPUs (AMD EPYC), summing to 4.3 min.", "Together these used 4.7 vCPU-hours.", "These runs were for 6 cuts of its faces together."]}}